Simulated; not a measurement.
{"material": "amorphous SiO₂/largely crystalline HfO₂ with an oxide layer of 75% U and 25% B", "family": "dipole layers between amorphous silica and largely crystalline hafnia", "design": {"dopant": "U", "codopant": "B", "share": 25}, "added_cations_1e14_per_cm2": {"B": 1.81, "U": 5.44}, "method": "Learned potentials made this structure. NEP89 quenched the two films, and PET-MAD relaxed them, and then, with every mass set to 25 u, melted the middle of the stack at 5000 K, held it at 3200 K for 4.5 ps, cooled it to 1400 K in 9 ps and then to 100 K, and relaxed it. r²SCAN at 500 eV (PAW, Γ point, dipole correction) then relaxed it for up to 12 steps, towards 0.12 eV/Å. Atoms tagged 0 stayed where the potentials put them, and those tagged 2 moved as one body. The undoped stacks' and crystalline oxides' values were calculated beforehand in the DFT code, with the same PAW files. A threshold shift is the vacuum step of a blank, which is the same stack with a layer of HfO₂, less this stack's.", "check_against_measurements": "This method missed its check: for six elements, differences between mean shifts were 0.32 V off, where 0.25 was allowed and predicting no change gives 0.44. That supports a large change's direction, and not its size. The other quantities are unchecked. No measured shift was compared for B. No measured shift was compared for U.", "limits": "There is no silicon channel, gate metal or fixed charge, and the layer was put at the interface by hand. The potentials have no explicit long-range electrostatics. PET-MAD's energies favour large dipoles more than r²SCAN's do, so it probably exaggerates differences between layers. The slab's free faces can set its gap. The melt's height is fixed by an assumed volume for each oxide, which the added thickness mostly repeats.", "note": "This is one small glass. Its step scatters from glass to glass by 0.6 to 1.2 V, depending on the layer, so only the mean of many is a prediction. A state's shares are as the DFT code divides it among the atoms, and another division would give other shares.", "zero_of_the_shifts": "The blank only adds HfO₂ to HfO₂, which should shift nothing, yet its vacuum step lies 0.26 ± 0.05 V from that of the stack with no layer, for an unknown cause. So the zero of these shifts is unsure by about that much, and those from the blank were mostly more negative than the measured ones.", "threshold_shift_of_all_cells_V": {"mean": -0.336, "standard_error": 0.064, "cells": 117, "mean_from_the_stack_with_no_layer": -0.076}, "r2SCAN": {"vacuum_step_hafnia_less_silica_eV": -1.391, "slab_gap_eV": 1.742, "highest_filled_state_shares": {"O": 0.91, "Si": 0.0, "Hf": 0.02, "B": 0.02, "U": 0.05}, "lowest_empty_state_shares": {"O": 0.08, "Si": 0.0, "Hf": 0.0, "B": 0.0, "U": 0.92}, "threshold_shift_V": -0.153, "largest_force_left_eV_per_angstrom": 0.128, "dopants": {"B": {"effective_coordination_number": 2.95, "oxygen_bond_angstrom": 1.361, "share_of_its_oxygens_on_Si": 0.5, "share_of_its_oxygens_on_Hf": 0.0}, "U": {"effective_coordination_number": 3.98, "oxygen_bond_angstrom": 1.96, "share_of_its_oxygens_on_Si": 0.12, "share_of_its_oxygens_on_Hf": 0.5}}, "Si_O_Si_bridges": 44, "oxygens_on_one_Si": 8, "O_O_bonds": 0}, "structure_from_the_learned_potentials": {"cell_angstrom": [10.5, 10.5, 30.0], "elements": "O Si Si Si O O O Si O O O O O O O Si O O Si Si O O Si O O Si O O Si O Si O Si O Si O O O Si O O O O O Si Si O O O Si O O O O Si O O Si O O O O O Si O Si O Si Si Si O O O O O Hf O Hf O O Hf Hf Hf Hf Hf O O O Hf O O O O Hf O Hf O O O O O O O O O O O O O Hf O Hf Hf O Hf Hf O O O O Hf Hf O O O Hf O O Hf O Hf Hf Hf O O O Hf O O O O Hf O O O O O O O B U O B U U O O O O O O O U O O O O O O U O O U", "tags": "11101010011010101100010010001110100001111110111101101010100001010011101011112111111121212122222122121222122212212221111121112221112222112212212111111111111111111111111111111", "positions_angstrom": [[8.87, 4.743, 15.67], [6.361, 9.804, 10.27], [2.519, 7.033, 11.473], [6.634, 8.382, 7.411], [7.212, 3.798, 11.315], [3.826, 2.789, 8.726], [5.017, 0.256, 10.363], [9.465, 2.589, 8.179], [0.504, 2.255, 7.715], [8.856, 7.108, 13.514], [4.053, 6.981, 10.982], [0.215, 10.23, 7.673], [0.435, 8.634, 13.138], [9.564, 5.928, 5.992], [6.064, 8.703, 11.408], [0.152, 10.073, 6.037], [0.565, 3.205, 11.584], [4.74, 4.338, 10.679], [8.408, 1.641, 5.742], [4.251, 2.934, 7.187], [5.741, 6.997, 7.413], [3.782, 0.357, 12.866], [5.97, 5.375, 7.334], [7.142, 5.053, 6.27], [6.546, 6.267, 10.841], [5.689, 0.572, 6.004], [8.088, 7.968, 6.868], [10.138, 7.206, 8.302], [0.125, 1.866, 10.77], [1.544, 7.499, 10.237], [6.279, 4.752, 10.388], [8.391, 1.663, 7.377], [3.526, 3.442, 10.135], [6.766, 9.087, 8.854], [2.854, 0.858, 6.05], [1.548, 0.157, 5.378], [4.211, 0.313, 5.334], [1.252, 1.084, 9.879], [10.496, 7.055, 9.89], [6.84, 3.589, 14.061], [2.651, 8.013, 12.746], [7.623, 0.218, 10.699], [2.184, 4.295, 9.9], [4.683, 4.481, 6.887], [9.479, 8.253, 12.55], [4.034, 0.916, 14.38], [4.875, 5.117, 21.027], [9.426, 2.34, 9.763], [3.076, 2.492, 6.125], [6.938, 2.854, 12.645], [10.364, 5.473, 10.291], [6.43, 4.784, 8.77], [9.552, 7.875, 10.954], [9.149, 4.119, 7.783], [5.525, 7.215, 11.651], [2.651, 0.53, 7.66], [1.837, 5.637, 12.039], [9.586, 7.378, 6.769], [9.504, 0.503, 5.344], [8.792, 3.213, 5.344], [6.974, 1.133, 5.154], [3.319, 2.205, 11.14], [6.045, 9.573, 6.499], [4.445, 1.15, 11.61], [5.433, 1.809, 7.041], [8.686, 4.574, 6.289], [10.091, 0.692, 11.702], [8.53, 0.428, 12.032], [1.055, 4.641, 11.007], [1.196, 0.878, 8.294], [8.511, 9.524, 12.818], [10.424, 8.464, 5.872], [6.5, 2.622, 19.328], [8.342, 2.628, 21.098], [3.058, 0.249, 19.266], [1.289, 6.569, 19.487], [10.086, 1.252, 23.031], [8.346, 6.611, 19.492], [7.412, 9.032, 16.01], [1.378, 2.606, 21.102], [3.089, 4.066, 20.738], [4.914, 6.547, 19.524], [9.986, 9.285, 20.648], [6.598, 9.271, 20.671], [6.586, 5.031, 24.42], [1.391, 7.883, 21.136], [4.838, 8.983, 24.784], [4.739, 2.6, 21.182], [4.838, 7.615, 23.314], [10.066, 7.911, 19.252], [3.082, 3.781, 22.834], [6.586, 6.499, 23.025], [10.09, 3.78, 22.837], [10.086, 5.03, 24.422], [3.084, 1.252, 23.028], [6.062, 10.229, 16.677], [4.833, 3.734, 24.784], [1.339, 8.98, 24.786], [8.349, 5.19, 21.031], [10.085, 6.5, 23.029], [10.034, 0.181, 18.898], [1.338, 3.733, 24.796], [1.335, 0.923, 24.846], [8.336, 0.926, 24.845], [4.537, 9.007, 16.746], [8.332, 6.178, 24.843], [6.593, 3.779, 22.836], [4.837, 0.924, 24.838], [6.645, 5.355, 19.189], [4.837, 2.365, 23.313], [6.594, 9.028, 22.831], [10.052, 4.063, 20.728], [1.335, 7.615, 23.311], [1.335, 6.176, 24.843], [8.337, 7.617, 23.312], [8.259, 1.527, 19.199], [6.586, 7.89, 19.277], [1.298, 5.138, 21.018], [10.079, 5.42, 19.191], [1.223, 10.41, 20.878], [10.086, 10.277, 24.417], [3.092, 9.223, 20.699], [3.138, 7.97, 19.129], [4.602, 1.409, 17.318], [3.088, 6.5, 23.029], [6.588, 10.28, 24.416], [10.088, 9.029, 22.83], [8.262, 10.464, 20.658], [6.62, 4.041, 20.753], [8.336, 7.932, 21.183], [1.335, 2.368, 23.32], [8.338, 2.369, 23.318], [3.085, 10.276, 24.416], [8.341, 3.734, 24.795], [1.976, 8.562, 14.936], [4.155, 6.632, 15.011], [3.085, 5.029, 24.42], [6.59, 1.251, 23.026], [6.528, 6.148, 15.265], [4.838, 6.177, 24.846], [8.34, 8.983, 24.787], [4.839, 1.399, 19.505], [3.085, 9.028, 22.829], [5.477, 3.804, 16.682], [4.681, 6.466, 17.526], [3.164, 2.786, 19.054], [2.751, 0.605, 15.345], [9.996, 8.319, 15.914], [4.033, 2.541, 14.636], [1.689, 8.383, 13.621], [8.428, 7.241, 15.579], [1.636, 6.609, 17.309], [5.395, 6.532, 14.506], [7.258, 3.979, 16.161], [1.26, 1.341, 19.301], [4.905, 10.394, 20.871], [10.329, 0.629, 14.847], [7.905, 2.214, 17.156], [3.068, 5.486, 19.332], [8.205, 6.658, 17.405], [5.632, 2.001, 12.263], [4.784, 7.89, 21.178], [3.212, 7.533, 16.739], [5.638, 6.858, 13.203], [10.041, 2.673, 19.208], [6.494, 0.14, 18.743], [1.655, 9.4, 17.39], [8.104, 1.747, 12.827], [5.46, 0.379, 14.922], [0.804, 10.227, 16.013], [2.369, 4.186, 16.242], [1.397, 1.672, 17.329], [3.377, 2.776, 16.624]]}, "structure_after_r2SCAN": {"cell_angstrom": [10.5, 10.5, 30.0], "elements": "O Si Si Si O O O Si O O O O O O O Si O O Si Si O O Si O O Si O O Si O Si O Si O Si O O O Si O O O O O Si Si O O O Si O O O O Si O O Si O O O O O Si O Si O Si Si Si O O O O O Hf O Hf O O Hf Hf Hf Hf Hf O O O Hf O O O O Hf O Hf O O O O O O O O O O O O O Hf O Hf Hf O Hf Hf O O O O Hf Hf O O O Hf O O Hf O Hf Hf Hf O O O Hf O O O O Hf O O O O O O O B U O B U U O O O O O O O U O O O O O O U O O U", "tags": "11101010011010101100010010001110100001111110111101101010100001010011101011112111111121212122222122121222122212212221111121112221112222112212212111111111111111111111111111111", "positions_angstrom": [[8.42, 4.149, 15.848], [6.28, 9.802, 10.237], [2.408, 7.035, 11.46], [6.634, 8.382, 7.411], [7.029, 3.734, 11.352], [3.826, 2.789, 8.726], [4.896, 0.202, 10.279], [9.465, 2.589, 8.179], [0.504, 2.255, 7.715], [8.454, 7.006, 13.386], [3.938, 7.034, 10.954], [0.215, 10.23, 7.673], [0.18, 8.295, 13.026], [9.564, 5.928, 5.992], [5.99, 8.701, 11.379], [0.152, 10.073, 6.037], [0.525, 3.172, 11.591], [4.623, 4.386, 10.645], [8.408, 1.641, 5.742], [4.251, 2.934, 7.187], [5.741, 6.997, 7.413], [3.499, 0.271, 12.706], [5.97, 5.375, 7.334], [7.142, 5.053, 6.27], [6.434, 6.236, 10.909], [5.689, 0.572, 6.004], [8.088, 7.968, 6.868], [10.138, 7.206, 8.302], [0.071, 1.838, 10.77], [1.398, 7.51, 10.268], [6.182, 4.74, 10.386], [8.391, 1.663, 7.377], [3.443, 3.452, 10.101], [6.766, 9.087, 8.854], [2.854, 0.858, 6.05], [1.548, 0.157, 5.378], [4.211, 0.313, 5.334], [1.2, 1.045, 9.889], [10.378, 7.022, 9.889], [6.495, 3.426, 14.085], [2.476, 8.013, 12.739], [7.511, 0.244, 10.694], [2.08, 4.262, 9.84], [4.683, 4.481, 6.887], [9.196, 8.121, 12.455], [3.661, 0.796, 14.237], [4.411, 4.865, 20.874], [9.393, 2.344, 9.762], [3.076, 2.492, 6.125], [6.742, 2.742, 12.636], [10.28, 5.443, 10.314], [6.43, 4.784, 8.77], [9.306, 7.801, 10.856], [9.149, 4.119, 7.783], [5.404, 7.236, 11.64], [2.651, 0.53, 7.66], [1.801, 5.598, 11.999], [9.586, 7.378, 6.769], [9.504, 0.503, 5.344], [8.792, 3.213, 5.344], [6.974, 1.133, 5.154], [3.233, 2.216, 11.1], [6.045, 9.573, 6.499], [4.282, 1.071, 11.523], [5.433, 1.809, 7.041], [8.686, 4.574, 6.289], [9.988, 0.678, 11.697], [8.429, 0.41, 12.023], [0.99, 4.607, 10.988], [1.196, 0.878, 8.294], [8.378, 9.482, 12.771], [10.424, 8.464, 5.872], [6.014, 2.374, 19.161], [7.831, 2.362, 20.967], [2.553, 0.017, 19.161], [0.817, 6.325, 19.298], [9.578, 0.993, 22.896], [7.871, 6.351, 19.342], [6.95, 8.86, 15.933], [0.835, 2.356, 20.963], [2.601, 3.839, 20.608], [4.446, 6.3, 19.392], [9.498, 8.992, 20.526], [6.075, 9.0, 20.549], [6.078, 4.772, 24.285], [0.893, 7.636, 20.968], [4.33, 8.724, 24.649], [4.236, 2.356, 21.032], [4.33, 7.356, 23.179], [9.584, 7.656, 19.091], [2.574, 3.521, 22.699], [6.078, 6.239, 22.89], [9.582, 3.521, 22.702], [9.578, 4.77, 24.288], [2.576, 0.992, 22.894], [5.826, 10.345, 16.566], [4.325, 3.474, 24.649], [0.831, 8.72, 24.651], [7.86, 4.938, 20.875], [9.577, 6.24, 22.894], [9.53, -0.088, 18.803], [0.83, 3.473, 24.661], [0.827, 0.663, 24.711], [7.828, 0.667, 24.71], [4.194, 8.955, 16.735], [7.825, 5.918, 24.708], [6.085, 3.519, 22.702], [4.329, 0.665, 24.703], [6.194, 5.061, 18.986], [4.329, 2.106, 23.178], [6.086, 8.769, 22.696], [9.557, 3.814, 20.582], [0.828, 7.355, 23.176], [0.827, 5.917, 24.708], [7.829, 7.357, 23.177], [7.728, 1.183, 19.142], [6.128, 7.601, 19.164], [0.804, 4.889, 20.855], [9.612, 5.153, 19.028], [0.72, 10.17, 20.751], [9.578, 10.017, 24.282], [2.606, 8.99, 20.588], [2.724, 7.764, 19.012], [4.115, 1.244, 17.223], [2.58, 6.241, 22.894], [6.081, 10.02, 24.281], [9.58, 8.769, 22.695], [7.769, 10.186, 20.574], [6.14, 3.778, 20.605], [7.861, 7.662, 21.039], [0.828, 2.108, 23.185], [7.83, 2.11, 23.183], [2.577, 10.016, 24.28], [7.833, 3.475, 24.66], [1.61, 8.462, 14.882], [3.802, 6.556, 14.888], [2.577, 4.769, 24.286], [6.082, 0.991, 22.891], [6.137, 5.946, 15.205], [4.33, 5.917, 24.711], [7.832, 8.723, 24.652], [4.323, 1.135, 19.4], [2.578, 8.768, 22.694], [4.948, 3.652, 16.55], [4.262, 6.29, 17.403], [2.594, 2.542, 18.941], [2.364, 0.478, 15.202], [9.504, 8.22, 15.738], [3.596, 2.418, 14.514], [1.425, 8.244, 13.552], [7.952, 7.14, 15.436], [1.336, 6.493, 17.176], [5.045, 6.465, 14.432], [6.718, 3.752, 16.175], [0.742, 1.105, 19.195], [4.381, 10.152, 20.794], [10.011, 0.455, 14.619], [7.13, 1.469, 16.96], [2.603, 5.245, 19.199], [7.846, 6.386, 17.221], [5.488, 1.826, 12.253], [4.302, 7.641, 21.045], [2.895, 7.515, 16.654], [5.432, 6.963, 13.219], [9.5, 2.402, 19.051], [5.957, -0.15, 18.759], [1.174, 9.267, 17.299], [7.967, 1.708, 12.85], [5.074, 0.281, 14.815], [0.384, 10.078, 15.874], [1.773, 3.888, 16.042], [0.888, 1.458, 17.185], [2.837, 2.547, 16.483]]}, "run_times": ["melt and quench of 2 cells with the learned potential PET-MAD, 64 runs (173 atoms): 2,401 to 6,276 s each on 4 vCPUs (AMD EPYC, Intel Xeon).", "r²SCAN relaxation, 126 runs (173 atoms): 574 to 7,458 s each on 16 vCPUs (AMD EPYC, Intel Xeon).", "HSE06 single point, 4 runs (173 atoms): 693 to 2,666 s each on 16 vCPUs (AMD EPYC, Intel Xeon)."]}